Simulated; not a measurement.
{"formula": "AmS2I2", "space_group": "P-1", "property": "refractive index and optical absorption", "method": {"name": "r²SCAN+rVV10 by independent particles, moved to HSE06's gap, without excitons, local fields, phonons or spin–orbit coupling", "program": "dft", "known_error": "In our test on PbTe, whose gap spin–orbit coupling nearly closes, this method falsely made it a solar cell of 28% efficiency."}, "notes": ["Spin–orbit coupling, which is left out, splits a partly filled f shell, and may change the gap and this spectrum markedly.", "The onsets share the error of HSE06's gap. We have no test on such magnets, and in our tests on four magnetic dioxides of actinides HSE06 missed the measured gap by 0.3 eV on average.", "The remaining notes are on the crystal's structure and ground state.", "Nearly all the compounds of Am from which the hull is built are copies of like elements' compounds, so a missing competing phase is likelier than usual.", "A partly filled 5f shell has several states in r²SCAN, and a calculation can end in one that is up to 0.1 eV per atom above the lowest, with another gap and another ranking of the magnetic orders. In our tests against measurement, r²SCAN bound trivalent americium too weakly, by about 0.8 eV for each Am atom, and tetravalent by 0.4. So it can make americium divalent where it really isn't.", "The ground state's moments on americium are the spins alone, without the orbital moments that spin–orbit coupling brings. In trivalent americium, the usual kind, the orbital moment cancels the spin, so americium may really have no moment.", "r²SCAN puts the filled 5f levels of americium too high and the empty ones too low, so the real gap may be much wider than r²SCAN's, as it was by 1.5 to 2 eV in our tests of three dioxides.", "r²SCAN+rVV10 can choose the wrong magnetic order, or give one to a crystal that really has none."], "caution": "Some of these results are doubtful; see the notes after them.", "structure": {"cell": {"a": 7.436, "b": 7.509, "c": 8.055, "alpha": 65.72, "beta": 61.51, "gamma": 60.56}, "sites": [["Am", "2i", 0.1482, 0.146, 0.004], ["S", "2i", 0.1555, 0.043, 0.6985], ["S", "2i", 0.3001, 0.7848, 0.8727], ["I", "2i", 0.0525, 0.4265, 0.2586], ["I", "2i", 0.4059, 0.7852, 0.2707]], "relaxed_in": "r²SCAN+rVV10", "starting_structure": "a guess, made by putting other elements into another crystal's structure, with its cell estimated from like compounds, by learned potentials and a fit to DFT's volumes"}, "values": {"refractive_index_at_long_wavelengths": 3.18, "electronic_permittivity": 10.1, "refractive_index_at_589_nm": 1.76, "refractive_index_at_589_nm_by_polarisation": {"at 26° from a": 1.41, "at 58° from b": 1.63, "at 38° from c": 2.18}, "birefringence_at_long_wavelengths": 0.759, "birefringence_at_589_nm": 0.772, "abbe_number": null, "onset_of_direct_absorption_at_1_per_μm_eV": 0.79, "onset_above_band_gap_eV": 0.11, "onset_of_direct_absorption_at_10_per_μm_eV": 0.94, "direct_absorption_at_589_nm_per_μm": 17, "efficiency_of_an_ideal_solar_cell_0.5_μm_thick_by_direct_absorption_percent": 20.7}, "ground_state": {"method": "r²SCAN+rVV10", "program": "dft", "energy_above_hull_meV_per_atom": 56, "magnetic_order": "antiferromagnetic", "kind_of_order_is_decided_in_this_method": false}, "notes_on_the_results": {"notes": ["Spin–orbit coupling takes much of r²SCAN+rVV10's gap, so this spectrum, which lacks it, may be far from the real one.", "Every transition is moved up by 0.46 eV, which makes the least direct gap 0.78 eV, as in HSE06. The band gap in HSE06 is 0.69 eV, and without phonons nothing is absorbed between the two.", "The transition across r²SCAN+rVV10's least direct gap is forbidden or nearly so: its Kane energy 2|p|²/m is under 0.01 eV. No transition at that point up to 3.0 eV higher has a mean Kane energy of 1 eV.", "The polarisations' onsets lie close together: their spread, from where one reaches 1 per μm to where all do, is 0.05 eV.", "Up to 8 eV, the mean ε₂, smoothed by 0.1 eV, has peaks of 13 at 1.1 eV, 2.2 at 3.8 eV and 3.0 at 4.7 eV.", "Light of 589 nm lies above the direct gap, so the index there is the real part of a complex one, which we haven't tested and which can change fast with the wavelength. The mean index rises by 0.1920 from 656 to 486 nm, for an Abbe number of 4.0, which doesn't count, since the crystal absorbs at or near those wavelengths.", "Sunlight (AM1.5G) offers 61.0 mA/cm² above the band gap of 0.69 eV, of which a film 500 nm thick on a mirror, with no reflection at its front, absorbs 55.0 by direct transitions. With only the radiative loss of a perfect absorber with that gap, a film's efficiency would be 20.7%. That is as uncertain as the absorption near the edge.", "The shift exceeds the gap that it corrects, so the strength of the absorption near the edge is uncertain. Where that absorption is strong, the index is uncertain too, even at long wavelengths. In a magnet one shift for all transitions is crude, and those within an ion's own shell, which colour many such crystals, are missing. Local fields would lower the index and the absorption most for light polarised perpendicular to its layers. In our tests on four layered semiconductors, that index less the one within the layers was 0.2 to 0.6 too high, so a large birefringence may be half the real one, and a small one many times too small or of the wrong sign. With Am, spin–orbit coupling could lower the edge by anything from almost nothing to about 1.2 eV, and no value from this spectrum is corrected for that. If p, d or f levels of Am and I form a band edge, spin–orbit coupling mixes them, which can brighten a weak or forbidden transition, though not one that parity forbids. r²SCAN+rVV10 misplaces the f levels of Am, so the transitions from or to them are unreliable.", "The remaining notes are on the crystal's structure and ground state.", "The magnetic order is undecided, since the lowest states are too close to rank with confidence."]}, "run_times": {"this_property": ["HSE06 single point with band energies, 3 runs (20 atoms, 12 k-points, spin-polarised): from 12 min (bands at 7 k-points) to 16 min (bands at 9 k-points) on 32 vCPUs (Intel Xeon), summing to 44 min.", "PBEsol+U single point, 2 runs (20 atoms, 4 k-points, spin-polarised): 47 to 51 s each on 4 vCPUs (Intel Xeon).", "PBEsol+U single point (20 atoms, 4 k-points, spin-polarised): 84 s on 16 vCPUs (Intel Xeon).", "PBEsol+U search for the lowest filling of the orbitals (20 atoms, 4 k-points, spin-polarised, light settings): 17 min on 4 vCPUs (Intel Xeon).", "r²SCAN+rVV10 single point with independent-particle optics, 2 runs (20 atoms, 147 k-points, spin-polarised): 4.1 min (1 k-point for the optics, 75 empty bands) and 2.9 h (163 empty bands, k·p interpolation between the k-points) on 16 vCPUs (Intel Xeon).", "Together these used 72 vCPU-hours."]}}